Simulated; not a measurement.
{"material": "amorphous SiO₂/largely crystalline HfO₂ with an oxide layer of 75% Ba and 25% Tb", "family": "dipole layers between amorphous silica and largely crystalline hafnia", "design": {"dopant": "Tb", "codopant": "Ba", "share": 75}, "added_cations_1e14_per_cm2": {"Ba": 5.44, "Tb": 1.81}, "method": "Learned potentials made this structure. NEP89 quenched the two films, and PET-MAD relaxed them, and then, with every mass set to 25 u, melted the middle of the stack at 5000 K, held it at 3200 K for 4.5 ps, cooled it to 1400 K in 9 ps and then to 100 K, and relaxed it. r²SCAN in our DFT code at 500 eV (PAW, Γ point, dipole correction) then relaxed it for up to 12 steps, towards 0.12 eV/Å. Atoms tagged 0 stayed where the potentials put them, and those tagged 2 moved as one body. The undoped stacks' and crystalline oxides' values were calculated beforehand in our DFT code, with the same PAW files. A threshold shift is the vacuum step of a blank, which is the same stack with a layer of HfO₂, less this stack's. The learned potential is poor for open 4f shells, so it melted Y in place of Tb, and only the DFT relaxation tells the two apart. There Tb is trivalent, with its 4f electrons held in the core, so their levels are left out of the gap.", "check_against_measurements": "This method missed its check: for six elements, differences between mean shifts were 0.32 V off, where 0.25 was allowed and predicting no change gives 0.44. That supports a large change's direction, and not its size. The other quantities are unchecked. No measured shift was compared for Ba. No measured shift was compared for Tb.", "limits": "There is no silicon channel, gate metal or fixed charge, and the layer was put at the interface by hand. The potentials have no explicit long-range electrostatics. PET-MAD's energies favour large dipoles more than r²SCAN's do, so it probably exaggerates differences between layers. The slab's free faces can set its gap. The melt's height is fixed by an assumed volume for each oxide, which the added thickness mostly repeats.", "note": "This is one small glass. Its step scatters from glass to glass by 0.6 to 1.2 V, depending on the layer, so only the mean of many is a prediction. A state's shares are as our DFT code divides it among the atoms, and another division would give other shares.", "caution": "Some of these results are doubtful; see the notes after them.", "zero_of_the_shifts": "The blank only adds HfO₂ to HfO₂, which should shift nothing, yet its vacuum step lies 0.26 ± 0.05 V from that of the stack with no layer, for an unknown cause. So the zero of these shifts is unsure by about that much, and those from the blank were mostly more negative than the measured ones.", "threshold_shift_of_all_cells_V": {"mean": -1.059, "standard_error": 0.084, "cells": 127, "mean_from_the_stack_with_no_layer": -0.798}, "r2SCAN": {"vacuum_step_hafnia_less_silica_eV": -2.61, "slab_gap_eV": 2.596, "highest_filled_state_shares": {"Si": 0.01, "O": 0.94, "Hf": 0.01, "Ba": 0.03, "Tb": 0.02}, "lowest_empty_state_shares": {"Si": 0.0, "O": 0.39, "Hf": 0.61, "Ba": 0.0, "Tb": 0.0}, "threshold_shift_V": 1.214, "largest_force_left_eV_per_angstrom": 0.832, "dopants": {"Ba": {"effective_coordination_number": 5.39, "oxygen_bond_angstrom": 2.732, "share_of_its_oxygens_on_Si": 0.56, "share_of_its_oxygens_on_Hf": 0.44}, "Tb": {"effective_coordination_number": 4.71, "oxygen_bond_angstrom": 2.205, "share_of_its_oxygens_on_Si": 0.7, "share_of_its_oxygens_on_Hf": 0.2}}, "Si_O_Si_bridges": 42, "oxygens_on_one_Si": 12, "O_O_bonds": 0}, "structure_from_the_learned_potentials": {"cell_angstrom": [10.5, 10.5, 29.0], "elements": "Si O O Si O O O O O O O O O O Si O O O O Si O Si O Si O O O Si O O Si O Si Si O O O O O Si O O Si Si Si Si Si O O O O O O Si Si O O O Si Si Si Si O O O O O O Si Si O O O O Hf O O Hf Hf O O Hf O O O O O Hf Hf O O Hf Hf O O Hf O O O O O Hf O O O Hf Hf Hf O O Hf O O O Hf O O O O O O O O Hf O Hf Hf Hf Hf O O O O O O O O Hf Hf Hf Hf O O O Ba O O Tb O O O Ba Ba Ba Tb O Ba Ba O O O", "tags": "10011111001101001000000010101101100110010001010000011001001111001111100122122122222111111222112121112121222112121222112211221121211122121222111111111111111111111", "positions_angstrom": [[5.683, 4.89, 9.555], [6.033, 1.217, 6.038], [3.886, 8.082, 8.354], [3.332, 4.894, 11.49], [0.765, 1.726, 11.393], [10.499, 6.914, 11.519], [10.049, 0.466, 9.522], [6.224, 6.136, 10.351], [4.447, 2.524, 7.764], [1.002, 2.716, 5.001], [2.422, 3.606, 11.795], [6.644, 3.559, 9.736], [8.086, 0.843, 7.724], [1.395, 7.801, 9.444], [3.244, 1.565, 8.294], [6.092, 9.52, 7.57], [2.349, 6.069, 10.942], [9.304, 9.105, 7.773], [6.905, 5.936, 5.766], [1.547, 9.244, 5.605], [5.449, 5.414, 8.017], [9.769, 4.477, 8.234], [0.288, 3.91, 7.133], [2.596, 6.413, 5.728], [8.874, 6.758, 13.524], [10.462, 9.365, 5.326], [6.651, 8.198, 11.899], [6.982, 0.121, 6.74], [3.033, 0.812, 15.134], [4.273, 4.45, 10.258], [2.14, 1.703, 5.616], [8.347, 4.473, 11.561], [6.664, 9.501, 10.997], [4.805, 9.402, 8.541], [7.857, 9.764, 5.672], [9.098, 3.357, 9.109], [7.602, 10.176, 14.517], [8.753, 5.523, 7.543], [1.642, 5.239, 5.13], [2.327, 2.058, 11.354], [5.622, 3.816, 5.865], [9.032, 7.354, 5.709], [8.516, 5.862, 5.979], [10.459, 6.95, 13.178], [4.952, 2.414, 6.214], [9.863, 0.962, 11.08], [9.152, 8.893, 6.137], [4.192, 6.049, 5.708], [2.104, 0.169, 5.064], [2.278, 7.878, 5.023], [9.487, 4.816, 5.118], [2.876, 1.825, 9.837], [9.605, 10.291, 12.094], [5.515, 5.344, 6.381], [2.284, 7.912, 8.105], [5.235, 9.478, 10.103], [2.138, 6.531, 7.283], [2.01, 1.713, 7.252], [8.821, 10.293, 8.759], [3.838, 1.57, 13.952], [0.902, 6.462, 10.273], [8.121, 3.369, 10.423], [3.814, 0.082, 8.132], [1.738, 9.137, 7.208], [0.195, 5.389, 9.302], [0.523, 8.388, 13.755], [5.434, 1.248, 14.177], [3.215, 1.168, 12.439], [6.219, 10.36, 13.71], [0.465, 4.179, 5.543], [3.65, 2.209, 5.266], [6.399, 0.167, 12.097], [7.262, 10.083, 23.933], [2.015, 3.072, 23.95], [7.169, 8.459, 19.73], [2.015, 10.076, 23.938], [4.458, 6.569, 23.999], [2.282, 8.562, 19.8], [5.887, 3.072, 22.458], [9.702, 3.076, 23.996], [7.262, 3.079, 23.926], [0.642, 10.077, 22.466], [9.704, 6.579, 23.99], [10.43, 1.819, 14.404], [4.396, 6.473, 16.008], [5.76, 1.58, 18.172], [5.897, 3.161, 20.322], [4.816, 3.356, 18.295], [7.276, 4.716, 19.873], [2.014, 6.579, 23.948], [4.458, 3.067, 23.994], [0.644, 3.078, 22.475], [2.182, 4.686, 19.867], [0.75, 10.032, 20.346], [10.027, 4.827, 22.181], [4.679, 4.848, 14.708], [2.051, 8.324, 21.986], [8.286, 2.796, 19.565], [3.947, 5.179, 19.135], [0.838, 3.127, 20.385], [7.299, 8.326, 21.981], [10.312, 6.601, 18.535], [10.025, 8.328, 22.175], [1.268, 6.57, 20.245], [2.054, 4.829, 21.993], [8.557, 8.327, 23.563], [3.306, 1.319, 23.571], [6.92, 1.296, 19.761], [6.368, 6.597, 20.265], [7.3, 4.834, 21.977], [1.877, 1.272, 19.854], [4.458, 10.069, 23.997], [9.939, 6.638, 16.694], [9.704, 10.077, 23.989], [8.554, 1.327, 23.56], [7.298, 1.328, 21.975], [0.414, 1.342, 18.406], [8.155, 10.414, 18.996], [10.026, 1.33, 22.176], [4.771, 1.32, 22.175], [3.125, 10.344, 19.317], [3.042, 2.778, 19.117], [4.776, 4.823, 22.184], [3.306, 8.319, 23.572], [9.102, 5.18, 19.312], [4.959, 6.528, 17.916], [8.554, 4.827, 23.563], [10.004, 9.912, 18.322], [5.888, 10.073, 22.464], [1.007, 4.787, 18.271], [6.022, 10.025, 20.374], [6.328, 8.04, 17.945], [2.05, 1.332, 21.987], [4.774, 8.321, 22.181], [3.719, 3.181, 14.074], [7.264, 6.578, 23.942], [9.792, 9.66, 16.463], [0.645, 6.578, 22.472], [5.893, 6.573, 22.469], [3.31, 4.82, 23.577], [9.955, 3.3, 18.556], [6.305, 4.862, 18.134], [6.515, 5.1, 14.252], [3.594, 7.794, 18.537], [1.675, 7.468, 15.763], [4.323, 3.815, 16.504], [7.792, 9.727, 9.878], [9.818, 10.369, 14.204], [9.049, 8.07, 19.198], [8.55, 1.96, 11.115], [9.546, 3.378, 16.76], [7.857, 7.754, 15.648], [4.674, 10.167, 16.754], [3.797, 8.349, 12.145], [7.141, 6.139, 12.259], [4.1, 5.588, 12.782], [1.553, 2.87, 15.811], [9.072, 3.887, 14.171], [0.982, 8.401, 18.287], [0.808, 5.79, 13.935], [5.182, 9.178, 14.158]]}, "structure_after_r2SCAN": {"cell_angstrom": [10.5, 10.5, 29.0], "elements": "Si O O Si O O O O O O O O O O Si O O O O Si O Si O Si O O O Si O O Si O Si Si O O O O O Si O O Si Si Si Si Si O O O O O O Si Si O O O Si Si Si Si O O O O O O Si Si O O O O Hf O O Hf Hf O O Hf O O O O O Hf Hf O O Hf Hf O O Hf O O O O O Hf O O O Hf Hf Hf O O Hf O O O Hf O O O O O O O O Hf O Hf Hf Hf Hf O O O O O O O O Hf Hf Hf Hf O O O Ba O O Tb O O O Ba Ba Ba Tb O Ba Ba O O O", "tags": "10011111001101001000000010101101100110010001010000011001001111001111100122122122222111111222112121112121222112121222112211221121211122121222111111111111111111111", "positions_angstrom": [[5.757, 4.908, 9.547], [6.033, 1.217, 6.038], [3.886, 8.082, 8.354], [3.313, 4.949, 11.377], [0.792, 1.686, 11.407], [10.597, 6.862, 11.525], [10.079, 0.522, 9.451], [6.34, 6.143, 10.344], [4.447, 2.524, 7.764], [1.002, 2.716, 5.001], [2.368, 3.678, 11.752], [6.708, 3.566, 9.711], [8.086, 0.843, 7.724], [1.35, 7.852, 9.426], [3.244, 1.565, 8.294], [6.092, 9.52, 7.57], [2.387, 6.033, 10.649], [9.304, 9.105, 7.773], [6.905, 5.936, 5.766], [1.547, 9.244, 5.605], [5.449, 5.414, 8.017], [9.769, 4.477, 8.234], [0.288, 3.91, 7.133], [2.596, 6.413, 5.728], [9.097, 6.907, 13.58], [10.462, 9.365, 5.326], [6.796, 8.353, 11.942], [6.982, 0.121, 6.74], [2.994, 1.347, 15.043], [4.371, 4.43, 10.298], [2.14, 1.703, 5.616], [8.418, 4.404, 11.578], [6.659, 9.576, 10.953], [4.805, 9.402, 8.541], [7.857, 9.764, 5.672], [9.169, 3.325, 9.124], [7.504, 10.112, 14.299], [8.753, 5.523, 7.543], [1.642, 5.239, 5.13], [2.321, 2.116, 11.313], [5.622, 3.816, 5.865], [9.032, 7.354, 5.709], [8.516, 5.862, 5.979], [10.682, 6.963, 13.188], [4.952, 2.414, 6.214], [9.895, 0.932, 11.025], [9.152, 8.893, 6.137], [4.192, 6.049, 5.708], [2.104, 0.169, 5.064], [2.278, 7.878, 5.023], [9.487, 4.816, 5.118], [2.861, 1.85, 9.822], [9.64, 10.16, 11.911], [5.515, 5.344, 6.381], [2.284, 7.912, 8.105], [5.225, 9.43, 10.103], [2.138, 6.531, 7.283], [2.01, 1.713, 7.252], [8.841, 10.312, 8.729], [3.951, 1.816, 13.835], [0.9, 6.477, 10.2], [8.169, 3.334, 10.405], [3.814, 0.082, 8.132], [1.738, 9.137, 7.208], [0.124, 5.429, 9.289], [0.849, 8.443, 13.6], [5.475, 1.264, 14.16], [3.266, 1.303, 12.394], [6.102, 10.333, 13.552], [0.465, 4.179, 5.543], [3.65, 2.209, 5.266], [6.294, 0.294, 11.982], [6.99, 10.447, 23.644], [1.742, 3.436, 23.662], [6.98, 8.878, 19.477], [1.743, 10.441, 23.65], [4.186, 6.933, 23.711], [2.059, 8.946, 19.534], [5.615, 3.436, 22.17], [9.43, 3.44, 23.708], [6.99, 3.444, 23.638], [0.37, 10.442, 22.178], [9.432, 6.944, 23.702], [10.067, 1.767, 14.112], [4.436, 6.797, 15.893], [5.502, 1.97, 17.845], [5.657, 3.509, 20.051], [4.497, 3.725, 17.938], [7.033, 5.024, 19.575], [1.742, 6.944, 23.66], [4.186, 3.431, 23.706], [0.372, 3.443, 22.187], [1.934, 5.009, 19.59], [0.514, 10.401, 20.091], [9.755, 5.191, 21.892], [4.563, 5.22, 14.479], [1.778, 8.689, 21.698], [8.038, 3.143, 19.215], [3.691, 5.528, 18.848], [0.556, 3.48, 20.104], [7.027, 8.691, 21.693], [10.101, 6.949, 18.326], [9.753, 8.692, 21.886], [1.026, 6.918, 19.989], [1.782, 5.194, 21.705], [8.285, 8.692, 23.275], [3.034, 1.684, 23.283], [6.638, 1.678, 19.448], [6.094, 6.951, 19.928], [7.028, 5.199, 21.689], [1.601, 1.646, 19.56], [4.185, 10.434, 23.708], [9.873, 6.992, 16.478], [9.431, 10.442, 23.701], [8.281, 1.691, 23.272], [7.025, 1.692, 21.686], [0.156, 1.687, 18.129], [7.924, 10.762, 18.81], [9.754, 1.695, 21.888], [4.499, 1.685, 21.887], [2.869, 10.717, 19.043], [2.846, 3.142, 18.974], [4.504, 5.188, 21.896], [3.034, 8.683, 23.284], [8.817, 5.513, 18.915], [4.838, 6.926, 17.828], [8.282, 5.191, 23.275], [9.765, 10.245, 18.102], [5.616, 10.437, 22.176], [0.781, 5.114, 17.991], [5.753, 10.406, 20.088], [6.152, 8.481, 17.719], [1.778, 1.696, 21.698], [4.502, 8.685, 21.893], [4.164, 3.409, 13.729], [6.992, 6.943, 23.654], [9.493, 9.891, 16.306], [0.373, 6.942, 22.184], [5.621, 6.938, 22.181], [3.037, 5.185, 23.288], [9.724, 3.645, 18.158], [6.054, 5.145, 17.834], [6.42, 5.499, 14.074], [3.378, 8.167, 18.285], [1.767, 7.585, 15.786], [3.875, 4.175, 16.195], [7.784, 9.808, 9.845], [9.774, 10.197, 14.044], [8.847, 8.416, 18.992], [8.563, 1.916, 11.13], [9.297, 3.63, 16.363], [7.626, 7.677, 15.508], [4.455, 10.44, 16.598], [3.406, 8.512, 12.051], [7.465, 6.313, 12.153], [3.898, 5.823, 12.636], [1.174, 3.417, 14.9], [7.912, 2.994, 14.011], [0.779, 8.772, 18.048], [1.125, 5.888, 13.934], [4.936, 9.283, 13.939]]}, "notes_on_the_results": {"known_limit": "Where our DFT code holds a lanthanide's 4f shell in the core, it uses pslibrary's PAW files with an added f projector. That projector was set by agreement with VASP, so a repeat in VASP isn't wholly independent. "}, "run_times": ["melt and quench of 2 cells with the learned potential PET-MAD, 64 runs (161 atoms): 2,252 to 5,806 s each on 4 vCPUs (AMD EPYC, Intel Xeon).", "r²SCAN relaxation in our DFT code, 127 runs (161 atoms): 147 to 1,047 s each on 16 vCPUs (AMD EPYC, Intel Xeon).", "HSE06 single point in our DFT code, 4 runs (161 atoms): 501 to 868 s each on 16 vCPUs (AMD EPYC, Intel Xeon)."]}